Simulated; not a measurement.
{"series": "Capture at the levels of Mn_Sn in rutile SnO₂", "what_changes": "the charge", "about": "These values are gathered from the members' own records, and the series may have further members that aren't given here. A pair of members is compared in the methods that have both. The methods disagree on it if two put it in opposite orders, each by more than any stated margin, and it's otherwise too close to tell if one is within that margin. Signs are counted likewise. A percentage is null where the mean size is within the margin. Agreement between methods doesn't show that they're right.", "quantities": [{"quantity": "the level above the valence band, in eV", "methods_and_checks": ["DFT, in supercells of 120 to 224 sites, with the screened hybrid HSE06, r²SCAN with 1/ε∞ of exact exchange (DD-r²SCAN), the middle-range hybrid HISS and plain r²SCAN. Each has its own band edges and its own curves, along the line between the two charges' minima. A small v is a vacancy. HSE06's levels passed their lab check, missing 55 measured ones, mostly in Si, Ge and GaN, by 0.13 eV on average (10% of the gap), while HISS's and r²SCAN's failed it. HSE06's differences within a host missed by 0.14 eV, nearly their own mean size, its only three in oxides were about 0.4 eV too shallow, and no gate oxide or silicon nitride was checked."], "members": [{"member": "(+1/0)", "note": "Its own record has further notes.", "HSE06": 0.29, "DD-r²SCAN": 0.93, "HISS": 0.93}, {"member": "(0/-1)", "note": "Its own record has further notes. It's outside the gap in r²SCAN.", "HSE06": 2.37, "DD-r²SCAN": 2.68, "HISS": 2.53, "r²SCAN": 2.14}], "agreement": {"margin": 0.03, "all methods": {"on_each_member's_sign": {"agree": 2, "disagree": 0}, "on_each_pair's_order": {"disagree": 0}}, "DD-r²SCAN against HSE06": {"on_each_member's_sign": {"agree": 2, "disagree": 0}, "on_each_pair's_order": {"disagree": 0}, "mean_difference": 0.475, "mean_absolute_difference_as_percent_of_the_mean_size": 35.7, "mean_absolute_difference_in_changes_between_members_as_percent_of_their_mean_size": 15.9}, "HISS against HSE06": {"on_each_member's_sign": {"agree": 2, "disagree": 0}, "on_each_pair's_order": {"disagree": 0}, "mean_difference": 0.4, "mean_absolute_difference_as_percent_of_the_mean_size": 30.1, "mean_absolute_difference_in_changes_between_members_as_percent_of_their_mean_size": 23.1}}}, {"quantity": "the mean of the two charges' relaxation energies, in eV", "methods_and_checks": ["DFT, in supercells of 120 to 224 sites, with the screened hybrid HSE06, r²SCAN with 1/ε∞ of exact exchange (DD-r²SCAN), the middle-range hybrid HISS and plain r²SCAN. Each has its own band edges and its own curves, along the line between the two charges' minima. A small v is a vacancy. These missed their lab check: 20 in HSE06, mostly in GaN, were too large by 0.17 eV on average (53% of their mean), as an offset and not a factor, though changes within a host were good to 28%."], "members": [{"member": "(+1/0)", "note": "Its own record has further notes. HSE06's and DD-r²SCAN's rest on an extended curve.", "HSE06": 1.03, "DD-r²SCAN": 1.18, "HISS": 1.28}, {"member": "(0/-1)", "note": "Its own record has further notes. r²SCAN's rests on an extended curve.", "HSE06": 1.11, "DD-r²SCAN": 1.16, "HISS": 1.23, "r²SCAN": 0.92}], "agreement": {"margin": 0.03, "all methods": {"on_each_member's_sign": {"agree": 2, "disagree": 0}, "on_each_pair's_order": {"agree": 0}}, "DD-r²SCAN against HSE06": {"on_each_member's_sign": {"agree": 2, "disagree": 0}, "on_each_pair's_order": {"agree": 0, "disagree": 0}, "mean_difference": 0.1, "mean_absolute_difference_as_percent_of_the_mean_size": 9.3, "mean_absolute_difference_in_changes_between_members_as_percent_of_their_mean_size": 125.0}, "HISS against HSE06": {"on_each_member's_sign": {"agree": 2, "disagree": 0}, "on_each_pair's_order": {"agree": 0}, "mean_difference": 0.185, "mean_absolute_difference_as_percent_of_the_mean_size": 17.3, "mean_absolute_difference_in_changes_between_members_as_percent_of_their_mean_size": 162.5}}}, {"quantity": "the classical barrier to capturing an electron, in eV, where the level is in the gap and the curves give one under 2.5", "methods_and_checks": ["DFT, in supercells of 120 to 224 sites, with the screened hybrid HSE06, r²SCAN with 1/ε∞ of exact exchange (DD-r²SCAN), the middle-range hybrid HISS and plain r²SCAN. Each has its own band edges and its own curves, along the line between the two charges' minima. A small v is a vacancy. These missed their lab check: half of 16 in HSE06 were 0.12 to 2.3 eV where the measured activation energy is under 0.09, so a high one doesn't show that the real capture is slow."], "members": [{"member": "(+1/0)", "note": "Its own record has further notes."}, {"member": "(0/-1)", "note": "Its own record has further notes. DD-r²SCAN's and HISS's rest on an extended curve.", "HSE06": 0.09, "DD-r²SCAN": 0.0, "HISS": 0.01}]}, {"quantity": "the classical barrier to capturing a hole, in eV, where the level is in the gap and the curves give one under 2.5", "methods_and_checks": ["DFT, in supercells of 120 to 224 sites, with the screened hybrid HSE06, r²SCAN with 1/ε∞ of exact exchange (DD-r²SCAN), the middle-range hybrid HISS and plain r²SCAN. Each has its own band edges and its own curves, along the line between the two charges' minima. A small v is a vacancy. These missed their lab check: half of 16 in HSE06 were 0.12 to 2.3 eV where the measured activation energy is under 0.09, so a high one doesn't show that the real capture is slow."], "members": [{"member": "(+1/0)", "note": "Its own record has further notes. HSE06's and DD-r²SCAN's rest on an extended curve.", "DD-r²SCAN": 0.01, "HISS": 0.02}, {"member": "(0/-1)", "note": "Its own record has further notes."}]}]}